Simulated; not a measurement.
{"formula": "Sr2Ir3AuSn4", "space_group": "P-4m2", "property": "electric field gradients and quadrupole couplings", "method": {"name": "r²SCAN", "program": "dft", "known_error": "These runs use's own PAW data, which differ from the ground state's."}, "notes": ["The gradients are for atoms at rest. Vzz is the tensor's principal value of largest size. A coupling is the size of eQVzz/h, for the isotope's tabulated quadrupole moment Q (Stone, IAEA, INDC(NDS)-0833, 2021). A site's number counts its element's sites in the structure's order.", "Spin–orbit coupling is left out, which can move the gradients at and beside Ir, Au and Sn. In our tests it moved some heavy elements' by next to nothing, and Bi's in Bi₂Se₃ by over half."], "structure": {"cell": {"a": 4.625, "c": 10.736}, "sites": [["Sr", "2g", 0, 0.5, 0.2482], ["Ir", "1a", 0, 0, 0], ["Ir", "2g", 0, 0.5, 0.6257], ["Au", "1b", 0.5, 0.5, 0], ["Sn", "1c", 0.5, 0.5, 0.5], ["Sn", "1d", 0, 0, 0.5], ["Sn", "2g", 0, 0.5, 0.8689]], "relaxed_in": "r²SCAN", "starting_structure": "a calculated one from the Alexandria database"}, "values": {"sites": {"Sr": {"Vzz_1e21_V_per_m2": 2.39, "asymmetry": 0.58, "isotope": "87Sr", "quadrupole_coupling_size_MHz": 17.7, "highest_NQR_line_MHz": 2.86}, "Ir1": {"Vzz_1e21_V_per_m2": null}, "Ir2": {"Vzz_1e21_V_per_m2": -5.19, "asymmetry": 0.27, "isotope": "191Ir", "quadrupole_coupling_size_MHz": 102, "highest_NQR_line_MHz": 51.8}, "Au": {"Vzz_1e21_V_per_m2": 14.1, "asymmetry": 0.0, "Vzz_axis": "along c", "isotope": "197Au", "quadrupole_coupling_size_MHz": 186, "highest_NQR_line_MHz": 93.1}, "Sn1": {"Vzz_1e21_V_per_m2": -5.66, "asymmetry": 0.0}, "Sn2": {"Vzz_1e21_V_per_m2": -6.79, "asymmetry": 0.0}, "Sn3": {"Vzz_1e21_V_per_m2": 9.8, "asymmetry": 0.5}}}, "ground_state": {"method": "r²SCAN", "program": "dft", "energy_above_hull_meV_per_atom": 67, "magnetic_order": "none"}, "notes_on_the_results": {"notes": ["In 10²¹ V/m², Vzz comes out as +0.21 (asymmetry 0.00) at Ir1. That isn't given as a value, since it changes much with the k-points.", "By Löwdin's projections in the DFT code, Au's d orbitals hold 9.63 electrons, and dxy + dx²−y² − (dxz + dyz)/2 − dz² is 0.00, with z along the axis of Vzz. These counts move charge from anions to cations, so they compare only between sites with like neighbours, and to about 0.03 electron. A positive imbalance makes Vzz more positive, but uneven p orbitals, which aren't counted, often outweigh it.", "The gradient at Au is less sure than the known error says. Those of linear gold(I) were 11 to 38% too small, and those of square-planar gold(III) up to 1.9 mm/s off, most of all where the measured one is near zero.", "The gradient at Ir2 is less sure than the known error says.", "At Sr, Ir2, Sn1, Sn2 and Sn3, a coarser mesh of k-points may change the gradient by up to a quarter, or by 0.04 × 10²¹ V/m² where it is small."]}, "run_times": {"this_property": ["r²SCAN single point with electric field gradients (10 atoms, 1,690 k-points): 2.1 min on 4 vCPUs (Intel Xeon).", "r²SCAN single point with electric field gradients on a coarser k-mesh as a check (10 atoms, 784 k-points): 2.0 min on 4 vCPUs (Intel Xeon).", "r²SCAN single point (10 atoms, 384 k-points): 35 s on 4 vCPUs (AMD EPYC).", "Together these used 19 vCPU-minutes."]}}